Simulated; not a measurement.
{"formula": "ScPd8Al2", "space_group": "Immm", "property": "Bader charges", "method": {"name": "r²SCAN, with Bader's analysis of the density", "program": "our DFT code", "known_error": "In our tests on over 100 crystals, our DFT code's and VASP's mean charges of an element differed by 0.01 e in the median, and by about 0.3 e at most, in perchlorates, where our DFT code's match a calculation with all the electrons."}, "notes": ["Sites are numbered by element in the order of the structure's list, and are given only where an element's atoms differ by 0.05 e or more.", "A Bader charge is not an oxidation state: in a salt it's usually smaller, and in an alloy it also counts how the atoms share the space.", "Our own script averages the atoms' charges, and gives any maximum of the density on a bond between two like atoms of a non-metal or metalloid to those atoms.", "Electrons between the atoms, as in an electride, count as an atom's unless the density has a maximum there."], "values": {"mean_charges_e": {"Sc": 1.65, "Pd": -0.68, "Al": 1.89}, "charges_of_unlike_sites_e": {"Pd1": -0.57, "Pd2": -0.47, "Pd3": -0.83}, "mean_basin_volumes_Å3": {"Sc": 9.7, "Pd": 18.3, "Al": 6.2}}, "structure": {"cell": {"a": 4.039, "b": 6.91, "c": 12.083}, "sites": [["Sc", "2a", 0, 0, 0], ["Pd", "4h", 0, 0.1951, 0.5], ["Pd", "4j", 0.5, 0, 0.1477], ["Pd", "8l", 0, 0.282, 0.1642], ["Al", "4i", 0, 0, 0.31]], "relaxed_in": "r²SCAN", "starting_structure": "a calculated one from the Alexandria database"}, "ground_state": {"method": "r²SCAN", "program": "our DFT code", "energy_above_hull_meV_per_atom": 53, "magnetic_order": "none"}, "run_times": {"this_property": ["Our DFT code, r²SCAN single point with Bader charges (11 atoms, 480 k-points): 29 s on 4 vCPUs (AMD EPYC)."]}}